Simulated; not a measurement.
{"formula": "AgTaO(SeO3)2", "space_group": "Cmcm", "property": "surface energy and band edges", "of": {"face": "(3 1 0)", "termination": "OSe (out of O2Se), with 2 O at 1.08 Å, half a plane of Ag at 1.29 Å, Se at 1.70 Å, 2 O at 2.19 Å, O (out of O2Se) at 2.64 Å and Ta2O2 at 2.91 Å beneath it as cut"}, "method": {"name": "r²SCAN+rVV10 on a slab, with HSE06 for the band edges that are marked so", "program": "dft", "known_error": "In our tests on ten faces, ionisation energies were on average 0.4 eV off in HSE06 and 0.8 in r²SCAN, and up to 1.1 and 1.7 too low (MgO), and seven faces' affinities 0.3 and 0.4 eV off on average, and up to 0.9 and 1.2; the surface energy is untested."}, "notes": ["Layers, chains or molecules can stay where the learned potential left them, with forces under the limit, so the outer atoms' moves are unsure.", "The cut isn't flat, but goes round some atoms.", "The cut breaks 4.3 Ag–O (2.42 Å) bonds per nm², besides 4.3 Ag–O (2.96 Å) contacts, for the two new faces together.", "The slab is bare and stoichiometric. A learned potential (PET-OMat) chose its cut and starting positions, from which r²SCAN+rVV10 relaxed it, with its middle held. A reconstruction may have been missed.", "The remaining notes are on the crystal's structure and ground state.", "r²SCAN+rVV10 puts Cu's and Ag's filled d levels too high, so such a compound's gap is typically 0.8 to 1.5 eV too narrow, and can close.", "With spin–orbit coupling a gap in r²SCAN+rVV10 is usually too narrow, so it needn't be nearer the real one than the gap without."], "caution": "Some of these results are doubtful; see the notes after them.", "values": {"surface_energy_J_per_m2": 0.42, "ionisation_energy_eV": 5.46, "electron_affinity_eV": 2.94, "ionisation_energy_hse06_eV": 6.27, "electron_affinity_hse06_eV": 2.57, "gap_at_face_eV": 2.51, "tensile_surface_stress_averaged_over_directions_N_per_m": 0.1, "outer_atoms_move_out_from_slab_middle_A": {"Se": 0.06, "O": 0.67}}, "structure": {"cell": {"a": 10.675, "b": 7.766, "c": 7.28}, "sites": [["Ag", "4a", 0, 0, 0], ["Ta", "4b", 0, 0.5, 0], ["Se", "8g", 0.2128, 0.2368, 0.25], ["O", "4c", 0, 0.5838, 0.25], ["O", "8g", 0.1469, 0.0425, 0.25], ["O", "16h", 0.1317, 0.3291, 0.0656]], "relaxed_in": "r²SCAN+rVV10", "starting_structure": "a measured one from the Crystallography Open Database", "slab": {"atoms": 132, "thickness_A": 19.4, "surface_cell": {"a": 7.28, "b": 12.81, "gamma": 90.0}}}, "ground_state": {"method": "r²SCAN+rVV10", "program": "dft", "energy_above_hull_meV_per_atom": 0, "magnetic_order": "none"}, "notes_on_the_results": {"notes": ["Relaxing moves Ag atoms by up to 1.9 Å, so the values are of a face that has rearranged, and may no longer end as it was cut.", "The values leave out spin–orbit coupling, which takes the crystal's gap from 2.51 to 2.40 eV, and can move both band edges."]}, "run_times": {"this_property": ["The learned potential PET-OMat, first guess at the structure, which DFT may not use (22 atoms): 9 s on 4 vCPUs (Intel Xeon).", "The learned potential PET-OMat, screening and relaxations of candidate slabs, 4 runs: from 4.7 min (at most 128 atoms, 1 face) to 15 min (at most 128 atoms, 12 faces) on 16 vCPUs (AMD EPYC), summing to 32 min.", "r²SCAN+rVV10 relaxation in a fixed cell, 6 runs (cell with vacuum): from 20 s (44 atoms, 9 k-points, 6 steps) to 2.8 min (132 atoms, 6 k-points, 7 steps) on 16 vCPUs (AMD EPYC), summing to 6.6 min.", "r²SCAN+rVV10 single point, 7 runs (cell with vacuum): from 11 s (44 atoms, 9 k-points) to 61 s (132 atoms, 6 k-points) on 16 vCPUs (AMD EPYC), summing to 3.5 min.", "r²SCAN+rVV10 single point, 5 runs: from 16 s (22 atoms, 48 k-points) to 37 s (44 atoms, 4 k-points, cell with vacuum) on 4 vCPUs (AMD EPYC), summing to 2.0 min.", "r²SCAN+rVV10 single point with band energies, 3 runs (cell with vacuum): from 36 s (66 atoms, 9 k-points, bands at 16 k-points) to 3.5 min (132 atoms, 6 k-points, bands at 14 k-points) on 16 vCPUs (AMD EPYC), summing to 5.1 min.", "r²SCAN+rVV10 single point with band energies, 2 runs (22 atoms, bands at 1 k-point): 13 s (36 k-points) and 14 s (48 k-points) on 4 vCPUs (AMD EPYC).", "HSE06 single point (22 atoms, 48 k-points): 31 s on 16 vCPUs (AMD EPYC).", "HSE06 single point, 3 runs (cell with vacuum): from 44 s (44 atoms, 4 k-points) to 1.8 min (88 atoms, 2 k-points) on 16 vCPUs (AMD EPYC), summing to 3.4 min.", "Together these used 14 vCPU-hours.", "These runs were for 3 cuts of its faces together."]}}